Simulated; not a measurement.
{"formula": "CaLa3Y2Te6", "space_group": "C2/m", "property": "electric field gradients and quadrupole couplings", "method": {"name": "r²SCAN+rVV10", "program": "dft", "known_error": "In our tests on 74 crystals, 83 quadrupole couplings of various elements lay typically 10% from the measured ones, and within 25% four times in five, though small ones can be far off."}, "notes": ["The gradients are for atoms at rest. Vzz is the tensor's principal value of largest size. A coupling is the size of eQVzz/h, for the isotope's tabulated quadrupole moment Q (Stone, IAEA, INDC(NDS)-0833, 2021). A site's number counts its element's sites in the structure's order.", "Spin–orbit coupling is left out, which can move the gradients at and beside Te. In our tests it moved some heavy elements' by next to nothing, and Bi's in Bi₂Se₃ by over half."], "caution": "Some of these results are doubtful; see the notes after them.", "structure": {"cell": {"a": 19.559, "b": 4.451, "c": 8.994, "beta": 104.07}, "sites": [["Ca", "2a", 0, 0, 0], ["La", "2c", 0, 0, 0.5], ["La", "4i", 0.3332, 0, 0.1695], ["Y", "4i", 0.3308, 0, 0.6617], ["Te", "4i", 0.1635, 0, 0.0931], ["Te", "4i", 0.1693, 0, 0.5739], ["Te", "4i", 0.4951, 0, 0.7569]], "relaxed_in": "r²SCAN+rVV10", "starting_structure": "a calculated one from the Alexandria database"}, "values": {"sites": {"Ca": {"Vzz_1e21_V_per_m2": 0.13, "asymmetry": 0.7, "isotope": "43Ca", "quadrupole_coupling_size_MHz": 0.132, "highest_NQR_line_MHz": 0.027}, "La1": {"Vzz_1e21_V_per_m2": 1.47, "asymmetry": 0.68, "Vzz_axis": "towards a neighbouring Te", "isotope": "139La", "quadrupole_coupling_size_MHz": 7.32, "highest_NQR_line_MHz": 1.49}, "La2": {"Vzz_1e21_V_per_m2": -0.82, "asymmetry": 0.18, "Vzz_axis": "along a", "isotope": "139La", "quadrupole_coupling_size_MHz": 4.1, "highest_NQR_line_MHz": 0.875}, "Y": {"Vzz_1e21_V_per_m2": -0.32, "asymmetry": 0.15}, "Te1": {"Vzz_1e21_V_per_m2": -3.41, "asymmetry": 0.08}, "Te2": {"Vzz_1e21_V_per_m2": null}, "Te3": {"Vzz_1e21_V_per_m2": 3.42, "asymmetry": 0.06}}}, "ground_state": {"method": "r²SCAN+rVV10", "program": "dft", "energy_above_hull_meV_per_atom": 22, "magnetic_order": "none"}, "notes_on_the_results": {"notes": ["In 10²¹ V/m², Vzz comes out as −0.39 (asymmetry 0.58) at Te2. That isn't given as a value, since it changes much with the k-points.", "At La2, a coarser mesh of k-points changes the gradient by 10%.", "At Ca, Y, Te1 and Te3, a coarser mesh of k-points may change the gradient by up to a quarter, or by 0.04 × 10²¹ V/m² where it is small."]}, "run_times": {"this_property": ["r²SCAN+rVV10 single point with electric field gradients, 2 runs (12 atoms): 25 s (270 k-points) and 39 s (525 k-points) on 16 vCPUs (AMD EPYC)."]}}